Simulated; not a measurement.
{"formula": "YTa2Ru3", "space_group": "P4/mmm", "property": "magnetic ground state among collinear orders", "method": {"name": "r²SCAN", "program": "dft", "known_error": "On metals with no moment on V to Ni or in an f shell in our tests, it told rightly whether a magnet has a net moment or is an antiferromagnet in 4 of 7, gave moments to 7 of 18 that have no magnetic order, and made weak magnets' moments several times too large. Its competing phases and elements may have used any of our builds. Put on one zero, their energies agreed within 0.13 meV per atom in nine of ten, but about one magnetic run in fifty ended in another state."}, "notes": ["The moments are spins alone, and a site's is that within a sphere whose radius is about 0.4 of its atom's shortest bond.", "A label such as Ru2 counts that element's sites, in the structure's order.", "The values with spin–orbit coupling rest on a further run, with no atom moved and the spins started along c. All the others leave it out.", "r²SCAN can give a metal moments that are too large, or that the real one lacks, and can choose the wrong order."], "caution": "Some of these results are doubtful; see the notes after them.", "values": {"magnetic_order": "antiferromagnetic", "kind_of_order_is_decided_in_this_method": true, "net_moment_μB_per_formula_unit": 0.0, "site_moments_μB": {"Y": [0.07, -0.07], "Ru2": [0.25, -0.25]}, "with_spin_orbit": {"sizes_of_spin_moments_μB": {"Ru": {"from": 0.0, "to": 0.25}}}, "without_it_on_the_same_k_points": {"sizes_of_spin_moments_μB": {"Ru": {"from": 0.0, "to": 0.25}}}, "list_of_orders": [{"order": "the ground state's order (spins opposed in none of the Ru2–Ru2 pairs at 3.16 Å and all at 6.08 Å)", "energy_meV_per_magnetic_atom": -7.2}, {"order": "spins opposed in all of the Ru2–Ru2 pairs at 3.16 Å and all at 6.08 Å", "energy_meV_per_magnetic_atom": -4.6}, {"order": "parallel spins", "energy_meV_per_magnetic_atom": 0}, {"order": "spins opposed in all of the Ru2–Ru2 pairs at 3.16 Å and none at 6.08 Å", "energy_meV_per_magnetic_atom": 2.3}]}, "structure": {"cell": {"a": 3.16, "c": 10.363}, "sites": [["Y", "1a", 0, 0, 0], ["Ta", "2g", 0, 0, 0.3407], ["Ru", "1d", 0.5, 0.5, 0.5], ["Ru", "2h", 0.5, 0.5, 0.2063]], "relaxed_in": "r²SCAN", "starting_structure": "a calculated one from the Open Quantum Materials Database"}, "ground_state": {"method": "r²SCAN", "program": "dft", "energy_above_hull_meV_per_atom": 0}, "notes_on_the_results": {"notes": ["By their coarse meshes of k-points, the list's energies can be several meV off.", "Spins are parallel out to 5.32 Å, and opposed in all of the Ru2–Ru2 pairs at 6.09 Å and in none at 6.19 Å. The spins form (001) layers 4.3 to 6.1 Å apart, two up and two down.", "This is the lowest state found from 13 collinear starts. The list's distances and energies, per magnetic atom, are from rougher runs with fewer k-points, on the structure relaxed from parallel spins. With the two compared states relaxed and with the full k-points, this state lies 8.8 meV per magnetic atom below parallel spins. The list leaves out further states, from +5.4 up. The atoms that count as magnetic here are 2/3 of the Ru."]}}